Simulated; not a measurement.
{"title": "Selective deposition: binding and first reactions of Hf(NO₃)₄ [tetrakis(nitrato)hafnium] on bare Cu(111)", "notation": "A star marks what is bound to the surface. NO₃ is nitrato.", "series": [{"series": "Selective deposition: Hf(NO₃)₄ [tetrakis(nitrato)hafnium] on each surface", "what_changes": "the surface"}, {"series": "Selective deposition: each precursor on bare Cu(111)", "what_changes": "the precursor"}], "method": {"slab": "The slab was cut from the bulk crystal, with 4 atomic layers. The lowest 2 are held at the bulk's places. For this record DFT relaxed all but the 32 held atoms of the slab's 64 (Cu₆₄), in a periodic cell of 10.07 by 10.07 Å at 120° (0.88 nm²) that is 27.5 Å high.", "dft": "Plane-wave PAW DFT, with a cutoff of 540 eV (around which the plane waves fade out), a 4×4 mesh of k-points shifted from Γ by 0.5 and 0.5 of a step, Gaussian smearing of 0.2 eV and a dipole correction. Each gas is one molecule in a box, at the same cutoff. Structures were converged on r²SCAN+rVV10's own forces, to 0.03 eV/Å unless a doubt says otherwise, by our optimiser, in which a learned potential only chooses the next point. Each energy is then a single point with a search for lower electronic states, magnetic ones included. The values in optB88-vdW, rev-vdW-DF2 and RPBE are such single points on r²SCAN+rVV10's structures, and not those methods' own minima or saddles. RPBE has no dispersion term, so can put a state that dispersion binds, as it does a large adsorbed molecule, far too high.", "search_for_poses": "Poses of the whole molecule were proposed by the learned potential PET-MAD-S 1.6.0 and another learned potential, from 240 starts and by brief heating. DFT relaxed 10 of the lowest. The bound state is the lowest that stayed whole, of those and of the reactions' own starts, and a lower one may exist.", "search_for_reactions": "The sorts of reaction were chosen by rule, from the molecule's groups and the face's sites. Each was searched with the potential PET-MAD (PET-MAD-S 1.6, learned from r²SCAN without spin), with D3(BJ) added, from many docked starts at a few sites of each kind and from the lowest poses, by climbing from half-made bonds and by driving them. DFT followed the likeliest paths of the likeliest sorts, going by their tops and by how firmly their products are held. A product is its own path's, and a lower one may lie at another site. No barrier was searched for between the gas, the bound state and a path's own start. A lower path, or another reaction altogether, may exist.", "states": "All of these are r²SCAN+rVV10's, unless a key names another method. An atom's number is its place in the cell, and a bonded neighbour is any atom within about 1.3 times the sum of the covalent radii, which at a saddle can be a mere contact. Energies count from the surface before the step, with any arriving gas far away. An imaginary wavenumber is from DFT's curvature along a direction that the optimiser's model gave, so its size is a lower limit. Where a molecule has no bound empty level, its LUMO is a state of its box. A d band's centre is taken from 10 eV below the Fermi level to 5 eV above. The dipole is the whole cell's, and is positive where its positive end is on top. Positions are those of the molecule and the atoms that hold it, with the vacuum along +z."}, "known_errors": ["This method's transition states missed our check against measurements: r²SCAN+rVV10 put 18 of 19, mostly of small molecules on silicon and metals, lower against the gas than experiments do, and was off by 0.38 eV on average (76% of their mean size, or 3.7 decades in a rate at 250 °C), and rev-vdW-DF2 by 0.30 eV (59%). A second check judged r²SCAN+rVV10's mean errors by pass marks that we fixed beforehand. Its measurements are mostly of small molecules, and its desorptions mostly of weakly bound ones, near 200 K. The 55 free-energy barriers to desorption from metals were 22% off, mostly too high, which passes, but is no better than guessing one value for all (rev-vdW-DF2 was 30% off, mostly too low, and misses). Without Au and Ag r²SCAN+rVV10's error is 32%, which would miss. The 31 on bare oxides and graphite were 18% off, which passes (rev-vdW-DF2 was 29% off, and misses). The 20 prefactors of desorption were 1.5 decades off, mostly too high, which only just passes, but is no better than guessing one value for all. The 16 free-energy barriers to a first reaction on metals were 26% off, mostly too low, which misses (rev-vdW-DF2 was 26% off, mostly too low, and misses). The 14 free-energy barriers to a layer's decomposition on metals were 51% off, mostly too high, which misses, and is no better than guessing one value for all (rev-vdW-DF2 was 50% off, and misses). The worst was four times too high, in a perfect layer that left its fragments no free site, and 3 more layers gave no value. The 10 chances that a precursor reacts at a collision were 4.2 decades off, too high in 8, which misses, and is no better than guessing one value for all (rev-vdW-DF2 was 4.0 decades off, too high in 8, and misses). About half of those references are our estimates from the dose that saturates a face, whereas the calculation is for its best site. The 12 chances that H₂ or CH₄ reacts at a collision with a metal were 1.6 decades off, too high in 12, which passes (rev-vdW-DF2 was 1.0 decades off, too high in 10, and passes). The 43 full layers' densities were 27% off, which misses. On metals the outcome was right for 42 of 43 molecules that react on heating, and 18 of 27 that leave whole, which misses. Another 5 of its slowest cases hadn't ended. No rate was checked for a precursor of Mo, Ru or Hf, on a native oxide, or for any precursor on a layer.", "In r²SCAN+rVV10, 39 bound states moved by 0.02 eV on average (1% of the binding), and by 0.2 eV at most. The tops of 34 fastest reactions moved by 0.11 eV (11% of the barrier): four were lower by 0.1 to 0.5 eV, and three were higher, the worst by 0.8 and 1.2 eV. Once a slower reaction's top fell by 0.5 eV, which made it the fastest. Both searches share their potentials and their rules for sites, so they can miss the same path.", "Outside the rates, energies are electronic ones, extrapolated to no smearing, with no zero-point, thermal or entropy terms and no spin–orbit coupling. They hold for this slab and coverage, and the slab's size wasn't varied for this case.", "The face is one ideal slab, without steps, defects or impurities other than any that its description names, and it carries one such molecule in each cell.", "These are calculated steps on ideal slabs, and no forecast of whether or where a film grows, even where the methods agree. A rule that we built on such steps called 22 of 50 published cases of selective deposition rightly (44%), where always saying “no selectivity” gets 25."], "doubts": ["Some of these results are doubtful; see the notes after them."], "binding": {"value": {"quantity": "adsorption energy, which is negative where it binds. With its sign turned it's the barrier to desorption, if none lies in the way of adsorption", "eV": {"r²SCAN+rVV10": -1.46, "optB88-vdW": -1.02, "rev-vdW-DF2": -0.7, "RPBE": 1.42}, "agreement": "The slab's 3 methods with dispersion agree on the sign, and span 0.76 eV, or 52% of r²SCAN+rVV10's value. RPBE, without dispersion, has the opposite sign to r²SCAN+rVV10."}, "relaxed_poses_above_the_lowest_in_r²SCAN+rVV10_eV": "0.00 (it reacted), 0.00 (it reacted), 0.06 (it reacted), 0.07 (it reacted), 0.07 (it reacted), 0.07 (it reacted), 0.10 (it reacted), 0.28 (it reacted), 0.31 (it reacted), 1.89. These are the relaxations' own energies, before any search for a lower magnetic state.", "held_by": "5 bonds between its O and the face's Cu", "shortest_distances_Å": {"its O to the face's Cu": 1.96}, "its_most_stretched_bond": "N–O, by 22%", "states": {"the surface alone": {"bonded_neighbours_Å": {"Cu59": "9 Cu at 2.50 to 2.52", "Cu60": "9 Cu at 2.50 to 2.52"}, "bader_charges_e": {"Cu59": -0.03, "Cu60": -0.03}, "work_function_eV": 4.93, "d_band_centres_from_the_fermi_level_eV": {"Cu59": -2.64, "Cu60": -2.64}, "dipole_e_Å": 0.0}, "the free molecule": {"bonded_neighbours_Å": {"Hf65": "8 O at 2.18 to 2.18, N71 2.62, N79 2.62, N67 2.62, N75 2.62", "O68": "N67 1.18"}, "bader_charges_e": {"Hf65": 2.7, "O68": -0.37}, "homo_lumo_gap_eV": {"r²SCAN+rVV10": 4.41}}, "the bound molecule": {"bonded_neighbours_Å": {"Cu59": "O68 1.96, 9 Cu at 2.42 to 2.68", "Cu60": "O68 2.03, 9 Cu at 2.44 to 2.68", "Hf65": "8 O at 2.02 to 2.30, N75 2.63, N67 2.63, N71 2.69, N79 2.71", "O68": "N67 1.44, Cu59 1.96, Cu60 2.03, Cu64 2.13"}, "bader_charges_e": {"Cu59": 0.2, "Cu60": 0.21, "Hf65": 2.67, "O68": -0.8, "sum over the atoms from the gas": -1.46}, "work_function_eV": 5.6, "dipole_e_Å": -0.31}}, "vibrations": {"method": "r²SCAN+rVV10, harmonic, with imaginary wavenumbers written as negative", "moving_atoms": "HfN4O12", "zero_point_energy_less_the_reactants_eV": -0.1, "wavenumbers_per_cm": [1689, 1619, 1577, 1258, 1230, 1215, 1019, 995, 977, 938, 801, 797, 780, 769, 767, 762, 759, 718, 705, 699, 696, 663, 576, 517, 411, 347, 318, 313, 287, 273, 263, 247, 240, 233, 207, 189, 188, 156, 154, 132, 112, 105, 99, 77, 69, 61, 49, 40, 33, 31, 19]}, "positions_Å": "Cu55 5.01 1.45 12.29; Cu57 5.01 5.82 12.20; Cu59 7.59 1.35 12.10; Cu60 6.27 3.69 12.12; Cu64 8.86 3.68 12.17; Hf65 4.81 3.50 15.72; O66 5.39 2.16 14.22; N67 6.81 2.19 14.63; O68 7.46 2.75 13.47; O69 6.80 3.19 15.58; O70 2.79 4.54 16.11; N71 2.23 4.00 15.11; O72 1.11 4.20 14.74; O73 3.03 3.20 14.44; O74 3.94 1.80 16.77; N75 4.27 2.22 17.95; O76 4.02 1.64 18.95; O77 4.89 3.35 17.90; O78 4.96 5.31 14.34; N79 5.46 6.10 15.27; O80 5.82 7.21 15.03; O81 5.51 5.53 16.40"}, "reactions": [{"sort": "scission of its N–O bond", "equation": "Hf(NO₃)₄ → HfN₄O₁₂*, with its ring open", "reacting_bonds": {"where_the_path's_search_began": "with the molecule's N brought to a Cu atom bonded to nine Cu, and its O to a Cu atom bonded to nine Cu", "bonds_to_break": ["N71–O73"], "pairs_that_the_search_drew_together": ["N71–Cu60", "O73–Cu55"]}, "outcome": "No barrier was found along this path. DFT followed it downhill to the reacted state. It starts 0.60 eV below the reactants apart, with the gas's nearest atom 3.2 Å from one of the surface's. The product has a lower form, which a learned potential found and DFT relaxed, and the way to it wasn't calculated. The reaction energy is that form's.", "values": [{"quantity": "reaction energy with all the products on the surface, from the reactants apart", "eV": {"r²SCAN+rVV10": -3.5, "optB88-vdW": -3.04, "rev-vdW-DF2": -2.69, "RPBE": -0.61}, "agreement": "The slab's 3 methods with dispersion agree on the sign, and span 0.81 eV, or 23% of r²SCAN+rVV10's value. RPBE, without dispersion, has the same sign as r²SCAN+rVV10."}], "states": [{"state": "the path's start", "is": "no minimum, but the point from which DFT's free relaxation began, as the potential's search placed it", "energy_eV": -0.6, "lengths_Å": {"N71–O73": 1.3, "N71–Cu60": 3.95, "O73–Cu55": 3.43}}, {"state": "the path's end", "is": "a minimum", "energy_eV": -3.37, "lengths_Å": {"N71–O73": 3.12, "N71–Cu60": 2.81, "O73–Cu55": 1.99}, "bonded_neighbours_Å": {"Cu55": "O73 1.99, 9 Cu at 2.41 to 2.61, Hf65 3.17", "Cu60": "9 Cu at 2.43 to 2.57", "N71": "O72 1.25, O70 1.28, Cu59 1.99", "O73": "Hf65 1.95, Cu55 1.99, Cu54 2.04, Cu50 2.13"}, "bader_charges_e": {"Cu55": 0.17, "Cu60": 0.02, "N71": 0.4, "O73": -1.2, "sum over the atoms from the gas": -1.53}, "work_function_eV": 5.47, "dipole_e_Å": -0.25, "other_bonds_since_the_reactants": "Cu50–O73, Cu51–O66, Cu54–O73, Cu55–Hf65, Cu56–O74, Cu59–N71 and Cu64–O72 formed, and Hf65–N71 parted"}, {"state": "the settled product", "bonded_neighbours_Å": {"Cu55": "O73 1.98, 9 Cu at 2.41 to 2.67", "Cu60": "9 Cu at 2.49 to 2.53", "N71": "O72 1.24, O70 1.27, Cu59 1.99", "O73": "Hf65 1.96, Cu54 1.97, Cu55 1.98, Cu50 2.07"}, "bader_charges_e": {"Cu55": 0.21, "Cu60": 0.06, "N71": 0.42, "O73": -1.21}, "work_function_eV": 5.68, "dipole_e_Å": -0.35}], "positions_Å": {"the settled product": "Cu50 3.77 -0.75 12.17; Cu54 6.33 -0.81 12.16; Cu55 4.99 1.50 12.06; Cu59 7.52 1.46 12.17; Cu60 6.29 3.67 12.13; Cu63 10.08 1.46 12.24; Hf65 5.17 0.73 15.30; O66 3.43 -0.54 15.86; N67 2.55 0.12 15.19; O68 1.45 -0.28 14.96; O69 3.01 1.25 14.74; O70 7.31 1.20 15.16; N71 8.00 1.36 14.10; O72 9.22 1.50 14.28; O73 5.15 0.10 13.45; O74 5.21 2.84 14.46; N75 4.97 3.41 15.61; O76 4.84 4.59 15.74; O77 4.88 2.56 16.56; O78 6.10 -1.25 15.61; N79 6.27 -1.09 16.88; O80 6.76 -1.90 17.59; O81 5.83 0.06 17.29"}}], "other_sorts_that_were_searched": [{"sort": "scission of its Hf–NO₃ bond", "equation": "Hf(NO₃)₄ → Hf(NO₃)₃* + NO₃*", "outcome": "The potential ranked it behind those above, so DFT didn't follow it."}], "rates": {"about": "Rates are by transition-state theory, from each named method's energies on r²SCAN+rVV10's structures, with a value for each temperature. The spread is the range of the methods' logarithms. rev-vdW-DF2 and optB88-vdW are close kin, so their agreement shows little. Gases are ideal, with their translation, rigid rotation, symmetry number and spin. Calculated vibrations are r²SCAN+rVV10's harmonic ones, of the whole molecule and of the surface's light atoms that it engages. A small imaginary one counts as real, and any under 50 cm⁻¹ is raised to that. Every site is taken to cover 0.2 nm², to match the calculated one, to ignore its neighbours and to trap each molecule that strikes it while it's empty. Desorption follows from that by detailed balance. “At once” marks a constant over kT/h, about 10¹³ s⁻¹, where this theory fails and no spread is given. A reaction's rate is how fast an unreacted site is converted for good, if that were its only reaction. A product can fall back until its by-product leaves, or until a further step uses it up, which is assumed to take a second. Only the time that a site spends unreacted is counted, so a rate can exceed that step's. A reaction with no barrier, whose product lies below the bound molecule, is taken straight from the gas, with no wait as that molecule, so its rate is an upper limit. The rate includes the wait for a molecule, so it can't exceed the collisions, and methods that all reach that limit may still differ on the barrier. Tunnelling, other conformers and a weakly bound molecule's free gliding are left out, so the spread isn't the whole error. These are single steps on an ideal face, and not rates of growth.", "celsius": [150, 250, 350, 450], "gas_pressure_Pa": 10, "log10_collisions_with_a_site_per_second": [4.1, 4.0, 4.0, 4.0], "the_whole_molecule": {"vibrations": "calculated", "entropy_of_adsorption_J_per_mol_K_at_250_C_and_1_bar": -201, "desorption": {"log10_prefactor_per_second_at_250_C": 18.3, "arrhenius_activation_energy_eV_at_250_C": {"r²SCAN+rVV10": 1.45, "rev-vdW-DF2": 0.69, "optB88-vdW": 1.01}, "log10_rate_constant_per_second": {"r²SCAN+rVV10": [1.0, 4.4, 6.6, 8.2], "rev-vdW-DF2": [10.1, 11.7, 12.8, "at once"], "optB88-vdW": [6.3, 8.6, 10.2, 11.2], "spread": [9.1, 7.3, 6.2, null]}}, "log10_share_of_sites_taken_if_it_did_not_react": {"r²SCAN+rVV10": [0.0, -0.5, -2.6, -4.2], "rev-vdW-DF2": [-6.0, -7.7, -8.8, -9.5], "optB88-vdW": [-2.2, -4.6, -6.2, -7.3], "spread": [6.0, 7.2, 6.2, 5.3]}}, "reactions": [{"equation": "Hf(NO₃)₄ → HfN₄O₁₂*, with its ring open", "note": "No barrier was found on the path to its product, so its rate is an upper limit.", "vibrations": "calculated", "log10_chance_that_a_colliding_molecule_reacts_before_it_leaves": {"r²SCAN+rVV10": [0.0, 0.0, 0.0, 0.0], "rev-vdW-DF2": [0.0, 0.0, 0.0, -0.1], "optB88-vdW": [0.0, 0.0, 0.0, 0.0], "spread": [0.0, 0.0, 0.0, 0.1]}, "log10_rate_per_site_per_second": {"r²SCAN+rVV10": [4.1, 4.0, 4.0, 4.0], "rev-vdW-DF2": [4.1, 4.0, 4.0, 3.9], "optB88-vdW": [4.1, 4.0, 4.0, 4.0], "spread": [0.0, 0.0, 0.0, 0.1]}}]}, "notes_on_the_results": {"doubts": ["The bound molecule has a bond far longer than in the gas (N–O, by 22%), so it's only loosely called whole."]}, "run_times": ["placing of the adsorbate's starts, by geometry alone: 5 s on 4 vCPUs (AMD EPYC).", "relaxations with a learned potential, and not DFT, 2 runs (81 atoms): 2 to 56 s each on one shared H100.", "anneals by molecular dynamics, and relaxations with a learned potential, and not DFT, 2 runs (81 atoms): 17 to 49 s each on one shared H100.", "search for poses with the learned potential PET-MAD-S 1.6.0 and D3 (81 atoms): 892 s on 16 vCPUs (Intel Xeon).", "r²SCAN+rVV10 relaxation, with the learned potential PET-MAD choosing the steps, 12 runs (64 to 81 atoms): 85 to 2,067 s each on 16 vCPUs (AMD EPYC, Intel Xeon).", "r²SCAN+rVV10 single point, with a search for lower electronic states, 5 runs (64 to 81 atoms): 797 to 1,656 s each on 16 vCPUs (AMD EPYC).", "r²SCAN+rVV10 relaxation of a molecule in the DFT code, with the learned potential PET-MAD choosing the steps (17 atoms): 43 s on 16 vCPUs (AMD EPYC).", "r²SCAN+rVV10 single point of a molecule in the DFT code, with a search for lower electronic states (17 atoms): 58 s on 16 vCPUs (AMD EPYC).", "search for the step's paths with the learned potential PET-MAD and D3(BJ), 2 runs (81 atoms): 4,395 to 8,903 s each on 16 vCPUs (AMD EPYC).", "r²SCAN+rVV10 search for saddles and their ends in the DFT code, with the learned potential PET-MAD choosing the steps (81 atoms): 2,475 s on 16 vCPUs (AMD EPYC).", "rev-vdW-DF2 single point, with a search for lower electronic states, 2 runs (64 to 81 atoms): 259 to 1,564 s each on 16 vCPUs (AMD EPYC, Intel Xeon).", "optB88-vdW single point, with a search for lower electronic states, 2 runs (64 to 81 atoms): 250 to 510 s each on 16 vCPUs (AMD EPYC).", "RPBE single point, with a search for lower electronic states, 4 runs (64 to 81 atoms): 344 to 522 s each on 16 vCPUs (AMD EPYC, Intel Xeon).", "rev-vdW-DF2 single point of a molecule in the DFT code, with a search for lower electronic states (17 atoms): 25 s on 16 vCPUs (AMD EPYC).", "optB88-vdW single point of a molecule in the DFT code, with a search for lower electronic states (17 atoms): 22 s on 16 vCPUs (AMD EPYC).", "RPBE single point of a molecule in the DFT code, with a search for lower electronic states (17 atoms): 14 s on 16 vCPUs (AMD EPYC).", "a run of the DFT code that needed more memory, 4 runs (81 atoms): 418 to 1,068 s each on 16 vCPUs (AMD EPYC, Intel Xeon).", "rev-vdW-DF2 single point, with a search for lower electronic states, 2 runs (81 atoms): 244 to 609 s each on 32 vCPUs (AMD EPYC, Intel Xeon).", "optB88-vdW single point, with a search for lower electronic states, 2 runs (81 atoms): 338 to 350 s each on 32 vCPUs (AMD EPYC).", "r²SCAN+rVV10 force constants by finite differences in the DFT code, 5 runs (17 to 81 atoms): 1,640 to 8,701 s each on 16 vCPUs (AMD EPYC, Intel Xeon)."]}